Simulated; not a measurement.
{"material": "HfNBr on phosphorene", "family": "stacked monolayers of unlike semiconductors", "design": {"first": "phosphorene", "second": "HfNBr"}, "what": "The band offsets of one monolayer on another. The barrier for an electron is the second sheet's conduction edge less the first's, and for a hole the first's valence edge less the second's. Where a sheet's two faces are of different elements, the one named last faces the other sheet. A polar sheet's free structure may be given either way up. No sheet's stability was tested. Structures are Cartesian, in Å.", "method": "Each free sheet is relaxed in r²SCAN+rVV10 within its structure type, after a rough relaxation in PBEsol. Its band edges against the vacuum are HSE06's, with r²SCAN's shift by spin–orbit coupling. A slightly strained common cell, relaxed in r²SCAN+rVV10, adds the dipole that joining makes. It stands for a twisted or incommensurate stack, on which the spacing and binding depend. The sheets' mixing of states and screening of each other are left out, as are excitons, and an alloy is one ordered cell. All is in VASP, without spin polarisation.", "check_against_measurements": {"summary": "No barrier for electrons was scored against a measurement in this family. Five between dichalcogenides of Mo, W or Pt were missed by 0.07 eV on average (Baranowski 2017, Li 2021, Catanzaro 2023, Zhao 2024, Zhang 2025). The one that was found for another sheet, from MoS₂ into BN, is converted from two measurements for holes that disagree (Xing 2020, Huberich 2026), and the calculation is 1.3 eV under their mean. The barrier for holes failed its check, mostly through doubtful measurements that it missed by up to 2.8 eV, as from WSe₂ into SnS₂ (Zribi 2019). It was 0.4 to 0.5 eV too small into BN from three dichalcogenides (Ulstrup 2019, Sushko 2020, Magorrian 2022), and 0.4 too large from MoSe₂ into PbI₂ (Xiao 2020). From WS₂ into GaS it is 0.97 eV, against 0.58 for stoichiometric GaS and 0.92 for a sulphur-poor film (Lu 2021). The least change below is a guess from those misses. No binding energy was checked.", "properties": {"barrier for electrons": {"bar": "unchecked", "least_change_taken_as_resolved": "0.6 eV"}}, "failed": {"barrier for holes": "an error in a change of 1.12 eV, against a bar of 0.35 and 1.07 for predicting no change, mostly through three doubtful measurements among nine"}}, "caution": "Some of these results are doubtful; see the notes after them.", "first": {"name": "phosphorene", "formula": "P", "structure_type": "puckered, like black phosphorus", "edges_against_the_facing_vacuum_eV": {"r2SCAN": {"valence": -5.189, "conduction": -4.121}, "HSE06": {"valence": -5.442, "conduction": -3.887}, "HSE06_with_spin_orbit_shift": {"valence": -5.441, "conduction": -3.887}}, "edges_in_this_cell's_zone": ["0.09 Å⁻¹ from Γ", "Γ"], "gap_eV": 1.554, "least_direct_gap_eV": 1.555, "vacuum_rise_from_far_to_facing_side_eV": 0.0, "before_relaxing": {"symbols": ["P", "P", "P", "P"], "cell": [[3.2956, 0.0, 0.0], [0.0, 4.5368, 0.0], [0.0, 0.0, 16.0972]], "positions": [[0.0, 0.362944, 9.0972], [1.6478, 1.905456, 9.0972], [1.6478, 2.631344, 7.0], [0.0, -0.362944, 7.0]]}, "relaxed": {"symbols": ["P", "P", "P", "P"], "cell": [[3.280529, 0.0, 0.0], [0.0, 4.582374, 0.0], [0.0, 0.0, 16.082284]], "positions": [[0.0, 0.414175, 9.082284], [1.640265, 1.877012, 9.082284], [1.640265, 2.705361, 7.0], [0.0, 4.168199, 7.0]]}}, "second": {"name": "HfNBr", "formula": "HfNBr", "structure_type": "like β-ZrNCl", "edges_against_the_facing_vacuum_eV": {"r2SCAN": {"valence": -6.532, "conduction": -4.19}, "HSE06": {"valence": -6.974, "conduction": -3.95}, "HSE06_with_spin_orbit_shift": {"valence": -6.949, "conduction": -3.977}}, "edges_in_this_cell's_zone": ["0.17 Å⁻¹ from Γ", "K"], "gap_eV": 2.972, "least_direct_gap_eV": 3.448, "vacuum_rise_from_far_to_facing_side_eV": 0.0, "before_relaxing": {"symbols": ["Br", "Hf", "N", "N", "Hf", "Br"], "cell": [[3.62, 0.0, 0.0], [-1.81, 3.135012, 0.0], [0.0, 0.0, 20.620879]], "positions": [[1.81, 1.045004, 7.0], [0.0, 0.0, 9.010439], [-0.0, 2.090008, 9.460439], [0.0, 0.0, 11.160439], [-0.0, 2.090008, 11.610439], [1.81, 1.045004, 13.620879]]}, "relaxed": {"symbols": ["Br", "Hf", "N", "N", "Hf", "Br"], "cell": [[3.603052, 0.0, 0.0], [-1.801526, 3.120334, 0.0], [0.0, 0.0, 20.526347]], "positions": [[1.801526, 1.040111, 7.0], [0.0, -0.0, 8.972012], [0.0, 2.080223, 9.402258], [0.0, -0.0, 11.124088], [0.0, 2.080223, 11.554334], [1.801526, 1.040111, 13.526347]]}}, "alignment": "type II, with electrons in HfNBr and holes in phosphorene, 1.36 eV apart", "barriers_from_first_into_second_eV": {"electron": -0.194, "hole": 1.612}, "stack": {"principal_strains": [[0.017, -0.0176], [0.0185, -0.0162]], "spacing_A": 3.516, "rigid_binding_meV_per_A2": 15.49, "rise_of_second_sheet_by_the_dipole_eV": -0.104, "before_relaxing": {"symbols": ["P", "P", "P", "P", "P", "P", "P", "P", "P", "P", "P", "P", "P", "P", "P", "P", "P", "P", "P", "P", "P", "P", "P", "P", "P", "P", "P", "P", "P", "P", "P", "P", "P", "P", "P", "P", "Br", "Hf", "N", "N", "Hf", "Br", "Br", "Hf", "N", "N", "Hf", "Br", "Br", "Hf", "N", "N", "Hf", "Br", "Br", "Hf", "N", "N", "Hf", "Br", "Br", "Hf", "N", "N", "Hf", "Br", "Br", "Hf", "N", "N", "Hf", "Br", "Br", "Hf", "N", "N", "Hf", "Br", "Br", "Hf", "N", "N", "Hf", "Br", "Br", "Hf", "N", "N", "Hf", "Br", "Br", "Hf", "N", "N", "Hf", "Br", "Br", "Hf", "N", "N", "Hf", "Br", "Br", "Hf", "N", "N", "Hf", "Br"], "cell": [[9.688414, 0.0, 0.0], [3.006147, 13.953191, 0.0], [0.0, 0.0, 25.992631]], "positions": [[9.546259, 8.881744, 9.082284], [7.955287, 7.396979, 9.082284], [7.968744, 6.556213, 7.0], [9.607244, 5.071447, 7.0], [9.620701, 4.23068, 9.082284], [8.029729, 2.745915, 9.082284], [8.043185, 1.905149, 7.0], [9.681685, 0.420383, 7.0], [6.316788, 8.881744, 9.082284], [4.725816, 7.396979, 9.082284], [4.739273, 6.556213, 7.0], [6.377773, 5.071447, 7.0], [6.391229, 4.23068, 9.082284], [4.800257, 2.745915, 9.082284], [4.813714, 1.905149, 7.0], [6.452214, 0.420383, 7.0], [9.471818, 13.532807, 9.082284], [7.880846, 12.048043, 9.082284], [7.894302, 11.207277, 7.0], [9.532803, 9.722511, 7.0], [3.087317, 8.881744, 9.082284], [11.184758, 7.396979, 9.082284], [1.509801, 6.556213, 7.0], [3.148302, 5.071447, 7.0], [3.161758, 4.23068, 9.082284], [1.570786, 2.745915, 9.082284], [1.584243, 1.905149, 7.0], [3.222743, 0.420383, 7.0], [6.242347, 13.532807, 9.082284], [4.651375, 12.048043, 9.082284], [4.664831, 11.207277, 7.0], [6.303331, 9.722511, 7.0], [3.012875, 13.532807, 9.082284], [11.110317, 12.048043, 9.082284], [11.123774, 11.207277, 7.0], [3.07386, 9.722511, 7.0], [8.11407, 11.410071, 18.992631], [9.524577, 12.960425, 17.020619], [10.183547, 11.022482, 16.590373], [9.524577, 12.960425, 14.868543], [10.183547, 11.022482, 14.438297], [8.11407, 11.410071, 12.466284], [4.634087, 10.247305, 18.992631], [6.044594, 11.797659, 17.020619], [6.703564, 9.859716, 16.590373], [6.044594, 11.797659, 14.868543], [6.703564, 9.859716, 14.438297], [4.634087, 10.247305, 12.466284], [7.362534, 7.921773, 18.992631], [8.77304, 9.472127, 17.020619], [9.432011, 7.534184, 16.590373], [8.77304, 9.472127, 14.868543], [9.432011, 7.534184, 14.438297], [7.362534, 7.921773, 12.466284], [10.842517, 9.084539, 18.992631], [2.56461, 10.634893, 17.020619], [3.22358, 8.69695, 16.590373], [2.56461, 10.634893, 14.868543], [3.22358, 8.69695, 14.438297], [10.842517, 9.084539, 12.466284], [3.88255, 6.759007, 18.992631], [5.293057, 8.309361, 17.020619], [5.952027, 6.371418, 16.590373], [5.293057, 8.309361, 14.868543], [5.952027, 6.371418, 14.438297], [3.88255, 6.759007, 12.466284], [6.610997, 4.433475, 18.992631], [8.021504, 5.98383, 17.020619], [8.680474, 4.045886, 16.590373], [8.021504, 5.98383, 14.868543], [8.680474, 4.045886, 14.438297], [6.610997, 4.433475, 12.466284], [10.09098, 5.596241, 18.992631], [1.813074, 7.146595, 17.020619], [2.472044, 5.208652, 16.590373], [1.813074, 7.146595, 14.868543], [2.472044, 5.208652, 14.438297], [10.09098, 5.596241, 12.466284], [3.131013, 3.270709, 18.992631], [4.54152, 4.821064, 17.020619], [5.20049, 2.88312, 16.590373], [4.54152, 4.821064, 14.868543], [5.20049, 2.88312, 14.438297], [3.131013, 3.270709, 12.466284], [5.85946, 0.945178, 18.992631], [7.269967, 2.495532, 17.020619], [7.928937, 0.557588, 16.590373], [7.269967, 2.495532, 14.868543], [7.928937, 0.557588, 14.438297], [5.85946, 0.945178, 12.466284], [9.339444, 2.107944, 18.992631], [1.061537, 3.658298, 17.020619], [1.720507, 1.720354, 16.590373], [1.061537, 3.658298, 14.868543], [1.720507, 1.720354, 14.438297], [9.339444, 2.107944, 12.466284], [5.385624, 13.735603, 18.992631], [3.789983, 1.332766, 17.020619], [7.455101, 13.348013, 16.590373], [3.789983, 1.332766, 14.868543], [7.455101, 13.348013, 14.438297], [5.385624, 13.735603, 12.466284], [11.594054, 12.572837, 18.992631], [0.31, 0.17, 17.020619], [3.975117, 12.185247, 16.590373], [0.31, 0.17, 14.868543], [3.975117, 12.185247, 14.438297], [11.594054, 12.572837, 12.466284]]}, "relaxed": {"symbols": ["P", "P", "P", "P", "P", "P", "P", "P", "P", "P", "P", "P", "P", "P", "P", "P", "P", "P", "P", "P", "P", "P", "P", "P", "P", "P", "P", "P", "P", "P", "P", "P", "P", "P", "P", "P", "Br", "Hf", "N", "N", "Hf", "Br", "Br", "Hf", "N", "N", "Hf", "Br", "Br", "Hf", "N", "N", "Hf", "Br", "Br", "Hf", "N", "N", "Hf", "Br", "Br", "Hf", "N", "N", "Hf", "Br", "Br", "Hf", "N", "N", "Hf", "Br", "Br", "Hf", "N", "N", "Hf", "Br", "Br", "Hf", "N", "N", "Hf", "Br", "Br", "Hf", "N", "N", "Hf", "Br", "Br", "Hf", "N", "N", "Hf", "Br", "Br", "Hf", "N", "N", "Hf", "Br", "Br", "Hf", "N", "N", "Hf", "Br"], "cell": [[9.688414, 0.0, 0.0], [3.006147, 13.953191, 0.0], [0.0, 0.0, 26.132628]], "positions": [[9.553273, 8.876377, 9.091026], [7.945615, 7.396392, 9.086345], [7.977189, 6.550632, 7.007702], [9.595541, 5.078616, 7.014175], [9.627755, 4.223173, 9.093445], [8.015244, 2.750362, 9.088248], [8.05384, 1.898787, 7.011668], [9.672463, 0.426214, 7.015522], [6.328794, 8.880647, 9.093901], [4.721628, 7.403127, 9.087947], [4.750916, 6.550656, 7.008573], [6.36854, 5.07564, 7.0], [6.401777, 4.22863, 9.074459], [4.789731, 2.754509, 9.093732], [4.821723, 1.900994, 7.015657], [6.440912, 0.427739, 7.01448], [9.482304, 13.52379, 9.09171], [7.870249, 12.051627, 9.077159], [7.906758, 11.200275, 7.003671], [9.524428, 9.729153, 7.011482], [3.099018, 8.875074, 9.097521], [11.173575, 7.39922, 9.096934], [1.519061, 6.551186, 7.016027], [3.138032, 5.078326, 7.010227], [3.171121, 4.231302, 9.088973], [1.562128, 2.750869, 9.096936], [1.595765, 1.900084, 7.01624], [3.212616, 0.427073, 7.008035], [6.257547, 13.53116, 9.082776], [4.642367, 12.05691, 9.094531], [4.674128, 11.199929, 7.01583], [6.293017, 9.729169, 7.014482], [3.022963, 13.531642, 9.094831], [11.100236, 12.048798, 9.085351], [11.135309, 11.201627, 7.00851], [3.064533, 9.727789, 7.017738], [8.117294, 11.403961, 19.132539], [9.524725, 12.960924, 17.159924], [10.19274, 11.003147, 16.729643], [9.514989, 12.980528, 15.008228], [10.18277, 11.022246, 14.580206], [8.113038, 11.411461, 12.609012], [4.636642, 10.241561, 19.132542], [6.044455, 11.79812, 17.159898], [6.712552, 9.84116, 16.729701], [6.034755, 11.817514, 15.008139], [6.702474, 9.859978, 14.578989], [4.630682, 10.25061, 12.600195], [7.365734, 7.915601, 19.132456], [8.772801, 9.471902, 17.159556], [9.441788, 7.514539, 16.729975], [8.763077, 9.490273, 15.008384], [9.433351, 7.533498, 14.579442], [7.357007, 7.928939, 12.609962], [10.846794, 9.077833, 19.131941], [2.56501, 10.634621, 17.159249], [3.233654, 8.67813, 16.729427], [2.555116, 10.654128, 15.007919], [3.22424, 8.697216, 14.577395], [10.843056, 9.092454, 12.604091], [3.885146, 6.753165, 19.132493], [5.292481, 8.30986, 17.160088], [5.960824, 6.35218, 16.73008], [5.282841, 8.328092, 15.008457], [5.950869, 6.370962, 14.581145], [3.87366, 6.759917, 12.605047], [6.614213, 4.427384, 19.132459], [8.021769, 5.983886, 17.159541], [8.690481, 4.026979, 16.729281], [8.011566, 6.003687, 15.008171], [8.681571, 4.046425, 14.577907], [6.609331, 4.439251, 12.612147], [10.095299, 5.589393, 19.132091], [1.81369, 7.14693, 17.160016], [2.481393, 5.189658, 16.729439], [1.803886, 7.166977, 15.00956], [2.471232, 5.210036, 14.578518], [10.087677, 5.605145, 12.602829], [3.133523, 3.264876, 19.132359], [4.540657, 4.820866, 17.15965], [5.209962, 2.863936, 16.729764], [4.530526, 4.839324, 15.008026], [5.201134, 2.881889, 14.57962], [3.127062, 3.272075, 12.608122], [5.862685, 0.939075, 19.132628], [7.270471, 2.495895, 17.159822], [7.93828, 0.538493, 16.729858], [7.261266, 2.515102, 15.00854], [7.928702, 0.558482, 14.578705], [5.854219, 0.953605, 12.601379], [9.343731, 2.101211, 19.131992], [1.061812, 3.658407, 17.159551], [1.729775, 1.70105, 16.729681], [1.052388, 3.67764, 15.007873], [1.719506, 1.72003, 14.579592], [9.340438, 2.111296, 12.601019], [5.388202, 13.729783, 19.1324], [3.789501, 1.332814, 17.159656], [7.46472, 13.329259, 16.729643], [3.779495, 1.351253, 15.008293], [7.455754, 13.348092, 14.578655], [5.376306, 13.741125, 12.606673], [11.598381, 12.565878, 19.131929], [0.309886, 0.169756, 17.159697], [3.984916, 12.1657, 16.72949], [0.299826, 0.189046, 15.009205], [3.975882, 12.184962, 14.579086], [11.590695, 12.580438, 12.610828]]}}, "notes_on_the_results": {"warnings": ["One barrier is too near zero for this method to settle the type of alignment."]}, "run_times": ["r²SCAN+rVV10 relaxation of a free sheet in VASP, on 10×7 k-points (4 atoms): 327 s on 16 vCPUs (Intel Xeon).", "r²SCAN and HSE06 bands of a free sheet in VASP, on 14×10 k-points (4 atoms): 232 s on 16 vCPUs (AMD EPYC).", "r²SCAN bands of a free sheet with spin–orbit coupling in VASP, on 42×30 k-points (4 atoms): 852 s on 16 vCPUs (AMD EPYC).", "r²SCAN+rVV10 relaxation of a free sheet in VASP, on 9×9 k-points (6 atoms): 407 s on 16 vCPUs (AMD EPYC).", "r²SCAN and HSE06 bands of a free sheet in VASP, on 18×18 k-points (6 atoms): 1,938 s on 16 vCPUs (AMD EPYC).", "r²SCAN bands of a free sheet with spin–orbit coupling in VASP, on 36×36 k-points (6 atoms): 774 s on 16 vCPUs (AMD EPYC).", "r²SCAN+rVV10 search for the stack's spacing in VASP, on 3×2 k-points (108 atoms): 3,571 s on 60 vCPUs (Intel Xeon).", "r²SCAN+rVV10 relaxation of the stack in VASP, on 3×2 k-points (108 atoms): 2,079 s on 60 vCPUs (AMD EPYC).", "r²SCAN+rVV10 energy and dipole of the stack in VASP, on 3×2 k-points (108 atoms): 1,138 s on 60 vCPUs (AMD EPYC).", "r²SCAN+rVV10 energy and dipole of the stack's lower sheet in VASP, on 3×2 k-points (36 atoms): 345 s on 60 vCPUs (Intel Xeon).", "r²SCAN+rVV10 energy and dipole of the stack's upper sheet in VASP, on 3×2 k-points (72 atoms): 1,135 s on 60 vCPUs (Intel Xeon)."]}